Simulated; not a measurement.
{"formula": "La2Pt3AgAs4", "space_group": "P-4m2", "property": "electric field gradients and quadrupole couplings", "method": {"name": "r²SCAN", "program": "dft", "known_error": "In our tests on 74 crystals, 83 quadrupole couplings of various elements lay typically 10% from the measured ones, and within 25% four times in five, though small ones can be far off."}, "notes": ["The gradients are for atoms at rest. Vzz is the tensor's principal value of largest size. A coupling is the size of eQVzz/h, for the isotope's tabulated quadrupole moment Q (Stone, IAEA, INDC(NDS)-0833, 2021). A site's number counts its element's sites in the structure's order.", "Spin–orbit coupling is left out, which can move the gradients at and beside Pt. In our tests it moved some heavy elements' by next to nothing, and Bi's in Bi₂Se₃ by over half."], "caution": "Some of these results are doubtful; see the notes after them.", "values": {"sites": {"La": {"Vzz_1e21_V_per_m2": 2.4, "asymmetry": 0.63, "isotope": "139La", "quadrupole_coupling_size_MHz": 12.0, "highest_NQR_line_MHz": 2.46}, "Pt1": {"Vzz_1e21_V_per_m2": null}, "Pt2": {"Vzz_1e21_V_per_m2": null}, "Ag": {"Vzz_1e21_V_per_m2": 0.03}, "As1": {"Vzz_1e21_V_per_m2": -6.92, "asymmetry": 0.0, "Vzz_axis": "along c", "isotope": "75As", "quadrupole_coupling_size_MHz": 52.0, "highest_NQR_line_MHz": 26.0}, "As2": {"Vzz_1e21_V_per_m2": -6.46, "asymmetry": 0.0, "Vzz_axis": "along c", "isotope": "75As", "quadrupole_coupling_size_MHz": 48.6, "highest_NQR_line_MHz": 24.3}, "As3": {"Vzz_1e21_V_per_m2": -3.79, "asymmetry": 0.18, "Vzz_axis": "at right angles to c", "isotope": "75As", "quadrupole_coupling_size_MHz": 28.5, "highest_NQR_line_MHz": 14.3}}}, "structure": {"cell": {"a": 4.516, "c": 9.903}, "sites": [["La", "2g", 0, 0.5, 0.2537], ["Pt", "1a", 0, 0, 0], ["Pt", "2g", 0, 0.5, 0.6121], ["Ag", "1b", 0.5, 0.5, 0], ["As", "1c", 0.5, 0.5, 0.5], ["As", "1d", 0, 0, 0.5], ["As", "2g", 0, 0.5, 0.8634]], "relaxed_in": "r²SCAN", "starting_structure": "a calculated one from the Alexandria database"}, "ground_state": {"method": "r²SCAN", "program": "dft", "energy_above_hull_meV_per_atom": 110, "magnetic_order": "none"}, "notes_on_the_results": {"notes": ["In 10²¹ V/m², Vzz comes out as −1.89 (asymmetry 0.00) at Pt1 and −4.94 (asymmetry 0.64) at Pt2. That isn't given as a value, since it's what is left of large parts that cancel, on which our codes have disagreed.", "By Löwdin's projections, As1's p orbital along the axis of Vzz holds 1.26 electrons, and the two across it 1.14 each on average; As2's p orbital along the axis of Vzz holds 1.26 electrons, and the two across it 1.14 each on average; As3's p orbital along the axis of Vzz holds 1.33 electrons, and the two across it 1.25 each on average. These counts move charge from anions to cations, so they compare only between sites with like neighbours, and to about 0.03 electron. In our tests an imbalance of under 0.2 electron followed the gradient poorly.", "At La and Ag, a coarser mesh of k-points may change the gradient by up to a quarter, or by 0.04 × 10²¹ V/m² where it is small.", "At Ag the asymmetry comes out as 0.00. Only Vzz is given as a value, and it shows only that the gradient is near zero, since in a metal so small a one may be mostly the k-mesh's noise."]}, "run_times": {"this_property": ["r²SCAN single point with electric field gradients, 2 runs (10 atoms): 11 s (968 k-points) and 21 s (1,960 k-points) on 16 vCPUs (AMD EPYC).", "r²SCAN single point (10 atoms, 432 k-points): 1.8 min on 4 vCPUs (Intel Xeon).", "Together these used 16 vCPU-minutes."]}}